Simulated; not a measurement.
{"formula": "HfNiIrAl", "space_group": "F-43m", "property": "plasma frequency and Fermi velocity", "method": {"name": "r²SCAN", "program": "The DFT code and BoltzTraP2 26.3.1", "known_error": "In our tests on 28 metals, its plasma frequencies missed the measured ones by 13% in the median and were mostly too high, most of all in the magnets Fe and FeSn, at 1.7 and 2.6 times the measured."}, "notes": ["BoltzTraP2 interpolated the bands from 512 irreducible k-points. The sums over the Fermi surface are at 300 K, without spin–orbit coupling, averaged over magnetic domains. The plasma frequency is Drude's, unscreened. All electrons are taken to have one mean free path λ, which isn't calculated. Correlations that make electrons heavier are left out.", "These are the figures of the magnetic order that is given, and can change much with that order.", "The remaining notes are on the crystal's structure and ground state.", "r²SCAN can give a metal moments that are too large, or that the real one lacks, and can choose the wrong order."], "caution": "Some of these results are doubtful; see the notes after them.", "values": {"plasma_frequency_eV": 0.39, "rms_fermi_velocity_1e5_m_per_s": 1.87, "resistivity_times_mean_free_path_1e-16_ohm_m2": 669}, "structure": {"cell": {"a": 6.195}, "sites": [["Hf", "4a", 0, 0, 0], ["Ni", "4c", 0.25, 0.25, 0.25], ["Ir", "4d", 0.75, 0.75, 0.75], ["Al", "4b", 0.5, 0.5, 0.5]], "relaxed_in": "r²SCAN", "starting_structure": "a calculated one from the Alexandria database"}, "ground_state": {"method": "r²SCAN", "program": "dft", "energy_above_hull_meV_per_atom": 9, "magnetic_order": "antiferromagnetic"}, "notes_on_the_results": {"notes": ["On their own k-mesh, these sums have 0.025 states per eV and atom at the Fermi level.", "In this method it has few carriers, whose number rests on a slight overlap of the bands, so these figures are only rough.", "The remaining notes are on the crystal's structure and ground state.", "Spin–orbit coupling takes the ground state's density of states at the Fermi level from 0.05 to 0.10 per eV per atom."]}, "run_times": {"this_property": ["r²SCAN single point with band energies, 5 runs (8 atoms, 2,048 k-points, spin-polarised): from 27 s (bands at 88 k-points) to 45 s (bands at 320 k-points) on 16 vCPUs (AMD EPYC), summing to 3.1 min.", "BoltzTraP2, band interpolation and Boltzmann transport, 3 runs (8 atoms, 8 bands): from 3 s (169 irreducible k-points) to 6 s (512 irreducible k-points) on 4 vCPUs (AMD EPYC), summing to 13 s.", "Together these used 51 vCPU-minutes."]}}